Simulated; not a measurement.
{"formula": "HoNiAl4", "space_group": "Cmcm", "property": "orbital make-up of the electronic states", "method": {"name": "r²SCAN, with Löwdin's projections of the states", "program": "our DFT code", "known_error": "In our tests on 61 crystals, our DFT code and VASP agreed within 0.05 eV on a centre and 1 point on a share nine times in ten, but another choice of orbitals often changes a share by 10 to 60% of itself, and typically moves a centre by 0.1 eV, or by 0.3 for an early metal's d and 0.7 for a metal's p."}, "notes": ["Our DFT code projects the states on free atoms' orbitals, made orthogonal by Löwdin's method, and our own script averages over energy, so counts and shares are approximate.", "A shell's centre is the mean energy of the middle 80% of its filled states, over all its element's atoms, and its marks are the means around their 10% and 90% points. Its count includes its share of the bonds, so a formally empty shell has one too.", "Energies are from the Fermi level, and states are counted down to −12 eV, or −17 for Ho 5d and Al 3p. A shell may have gaps between its marks, so its centre is a mean and needn't be a level. Weight in a distant band can pull a mark far out, and the centre too.", "Densities of states are of both spins, and are converged to about 5%, except beside narrow peaks and in dips. Those at the Fermi level are averaged over about 0.1 eV, so beside a steep edge they take in its tail.", "The rest of the states lies in shells that aren't named, such as most elements' outer s, or in no orbital, as between the atoms. Most metals' empty p shells aren't projected on, so their neighbours' counts and shares take in part of that weight.", "The d shell of Ho is wide enough to take in part of the neighbours' states, so its weight in the filled states and at the Fermi level can be too high.", "The remaining notes are on the crystal's structure and ground state.", "Ho is calculated as trivalent, with its 4f electrons held in the core, so their moment and levels are left out. Its PAW file is pslibrary's, regenerated with an added f projector that was set by agreement with VASP."], "values": {"filled_shells": {"Ho 5d": {"electrons_per_atom": 2.4, "centre_eV": -2.6, "lower_mark_eV": -6.1, "upper_mark_eV": -0.5}, "Ni 3d": {"electrons_per_atom": 8.9, "centre_eV": -2.63, "lower_mark_eV": -3.8, "upper_mark_eV": -1.5}, "Al 3p": {"electrons_per_atom": 2.2, "centre_eV": -3.58, "lower_mark_eV": -7.6, "upper_mark_eV": -0.9}}, "states_at_the_fermi_level_per_eV_per_atom": 0.32, "mean_states_per_eV_per_atom_in_ranges_from_the_fermi_level": {"−1.5 to 0 eV": 0.41, "−0.3 to 0 eV": 0.33, "0 to 0.3 eV": 0.26, "0 to 1.5 eV": 0.34}, "shares_at_the_fermi_level_percent": {"Al 3p": 45, "Ho 5d": 27, "Ni 3d": 14, "the rest": 15}, "states_at_the_fermi_level_per_eV_per_atom_of_its_element": {"Ho 5d": 0.51, "Ni 3d": 0.27, "Al 3p": 0.21}}, "structure": {"cell": {"a": 4.029, "b": 15.281, "c": 6.572}, "sites": [["Ho", "4c", 0, 0.3815, 0.25], ["Ni", "4c", 0, 0.7267, 0.25], ["Al", "4a", 0, 0, 0], ["Al", "4c", 0, 0.5766, 0.25], ["Al", "8f", 0, 0.1891, 0.0532]], "relaxed_in": "r²SCAN", "starting_structure": "a calculated one from the Materials Project"}, "ground_state": {"method": "r²SCAN", "program": "our DFT code", "energy_above_hull_meV_per_atom": 0, "magnetic_order_without_4f_moments": "none"}, "notes_on_the_results": {"notes": ["Within 1.5 eV of the Fermi level the density of states, per eV and atom and averaged over about 0.1 eV, is highest (0.78) at the lower end of that range. Within 1.5 eV of the Fermi level it is lowest (0.22) at +0.25 eV."]}, "run_times": {"this_property": ["Our DFT code, r²SCAN single point with density of states (12 atoms, 486 k-points, 2,890-point k-mesh for the density of states): 38 s on 16 vCPUs (AMD EPYC)."]}}